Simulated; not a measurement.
{"material": "amorphous Zr₀.₉P₀.₁O₂.₀₅ on Si", "family": "amorphous insulators on silicon, germanium and other cubic channels", "design": {"channel": "Si", "host": "Zr", "guest": "P", "share": 0.1, "nitrogen": 0}, "what": "one periodic stack of amorphous Zr₀.₉P₀.₁O₂.₀₅ and Si(001), with two interfaces", "formula": "Zr33O92P4Si88", "method": "A stack is periodic, with two abrupt interfaces on Si(001), and has no native oxide, interlayer, hydrogen or fixed charge. The insulator has just enough extra anions to take the electrons of the faces' cut bonds. The insulator was melted and quenched between the faces by the learned potential PET-MAD, with every mass set to 25 u, under restraints that keep the channel whole, its back bonds free of anions, the anions apart and the film unpolarised. Then r²SCAN relaxed it for up to about eight steps at one k-point, with the channel's inner planes held, and lined up the two sides by the potentials at their atoms. The insulator's edges are medians over 6 cells of the glass alone, which PET-MAD quenched and r²SCAN relaxed. They are from PBE0 with 1/ε∞ of exact exchange, in one snapshot of PET-MAD's zero-point and 300 K vibrations. The channel's edges are HSE06's at r²SCAN's lattice, with the valence edge raised as spin–orbit coupling raises r²SCAN's. The code is our DFT code, but for the channel's lattice and spin–orbit shift and the glass's ε∞, which are VASP's.", "check_against_measurements": {"summary": "This method failed its check, against internal photoemission from one group on 12 channels and photoemission from seven groups on silicon. Between channels, a change in the insulator's conduction edge over the channel's valence edge was 0.68 eV off (root mean square), where 0.5 was allowed and predicting no change gives 0.70. A change of insulator was 0.69 eV off for electrons, against 0.64, and 0.87 for holes, against 0.92. Without silica, both were about twice as far off as predicting no change. Against internal photoemission, the conduction edges of insulators other than silica lay 0.5 eV too low on silicon, on average, and 0.5 eV too high on germanium. Barriers for holes were 0.7 eV too high on average, and Al₂O₃'s and HfO₂'s on silicon 0.9 to 2.3 eV too high. Nine of the alloy channels weren't compared, SiGe among them. The channel's gap, which the barrier for electrons subtracts, is unchecked, as are the density, the permittivity and the bonds.", "properties": {}}, "caveats": ["The potential feels no long-range field, and it sets where the ions near the interface end up, and so the interface's dipole. Melting eight pairs again in r²SCAN moved their mean barriers by up to 0.7 eV, and the standard errors leave that out.", "A stack has a gap if r²SCAN gives it over 0.3 eV at its one k-point. The others are averaged in, and the mean is unsound if they are the majority.", "By our own rule, a cell is partly crystallised if its cations' strongest Bragg peak is over half a perfect crystal's. Glassy ones have 0.15 to 0.4 of it, and some lie between.", "The hybrid's gaps of these glasses can miss those of real films by about 2 eV either way. Silica's is 9.9 eV against a measured 8.9 (Afanas'ev and Stesmans, 2000)."], "why_null": "On silicon, melts by this potential put the conduction edges of Al₂O₃, AlN and ZrO₂ 0.9 to 1.7 eV below those from internal photoemission, so such melts' barriers are left null where the cations are mostly Al or mostly Zr.", "against_photoemission": "This very pair wasn't compared. In the check's ZrO₂ on Si, the insulator's conduction edge over the channel's valence edge is 0.57 eV below the median of 3 series of measurements (whose values span 1.0 eV), and the barrier for holes is 0.30 eV above the median of 3 series of measurements (whose values span 0.6 eV). This design may miss by another amount.", "this_stack": {"electron_barrier_ev": null, "hole_barrier_ev": null, "r2scan_gap_at_one_k_point_ev": 1.12}, "mean_of_all_stacks": {"electron_barrier_ev": null, "hole_barrier_ev": null, "percent_with_a_gap": 90.0}, "partly_crystallised": false, "strongest_bragg_peak_of_the_cations": 0.219, "mean_atom_of_the_channel_faces": {"bonds_to_insulator_anions": 2.0, "bonds_to_insulator_cations": 0.0, "bonds_along_the_face": 0.0, "share_with_under_four_bonds": 0.0}, "largest_force_left_ev_angstrom": 0.175, "quench_ps": 13.8, "structure_from_learned_potential": {"lattice_angstrom": [[10.88, 0.0, 0.0], [0.0, 10.88, 0.0], [0.0, 0.0, 31.235]], "sites_fractional": [["Si", 0.9785, 0.977, 0.4384], ["Si", 0.2631, 0.277, 0.4334], ["Si", 0.9863, 0.484, 0.4364], ["Si", 0.2909, 0.775, 0.4345], ["Si", 0.4884, 0.9938, 0.4354], ["Si", 0.7839, 0.2725, 0.4422], ["Si", 0.477, 0.4707, 0.4309], ["Si", 0.7553, 0.7764, 0.4448], ["Si", 0.1234, 0.3814, 0.3897], ["Si", 0.3731, 0.1295, 0.3926], ["Si", 0.127, 0.8724, 0.396], ["Si", 0.3805, 0.6246, 0.3893], ["Si", 0.6315, 0.3652, 0.3944], ["Si", 0.8779, 0.126, 0.3952], ["Si", 0.6313, 0.883, 0.3935], ["Si", 0.8668, 0.6299, 0.3983], ["Si", 0.0011, 0.2484, 0.3489], ["Si", 0.2475, 0.0008, 0.3499], ["Si", 0.9983, 0.7475, 0.3516], ["Si", 0.2498, 0.5042, 0.347], ["Si", 0.5029, 0.2483, 0.3488], ["Si", 0.7536, 0.0048, 0.3491], ["Si", 0.5078, 0.7541, 0.3486], ["Si", 0.7488, 0.5019, 0.351], ["Si", 0.125, 0.125, 0.3048], ["Si", 0.375, 0.375, 0.3048], ["Si", 0.125, 0.625, 0.3048], ["Si", 0.375, 0.875, 0.3048], ["Si", 0.625, 0.125, 0.3048], ["Si", 0.875, 0.375, 0.3048], ["Si", 0.625, 0.625, 0.3048], ["Si", 0.875, 0.875, 0.3048], ["Si", 0.0, 0.0, 0.2612], ["Si", 0.25, 0.25, 0.2612], ["Si", 0.0, 0.5, 0.2612], ["Si", 0.25, 0.75, 0.2612], ["Si", 0.5, 0.0, 0.2612], ["Si", 0.75, 0.25, 0.2612], ["Si", 0.5, 0.5, 0.2612], ["Si", 0.75, 0.75, 0.2612], ["Si", 0.125, 0.375, 0.2177], ["Si", 0.375, 0.125, 0.2177], ["Si", 0.125, 0.875, 0.2177], ["Si", 0.375, 0.625, 0.2177], ["Si", 0.625, 0.375, 0.2177], ["Si", 0.875, 0.125, 0.2177], ["Si", 0.625, 0.875, 0.2177], ["Si", 0.875, 0.625, 0.2177], ["Si", 0.0, 0.25, 0.1742], ["Si", 0.25, 0.0, 0.1742], ["Si", 0.0, 0.75, 0.1742], ["Si", 0.25, 0.5, 0.1742], ["Si", 0.5, 0.25, 0.1742], ["Si", 0.75, 0.0, 0.1742], ["Si", 0.5, 0.75, 0.1742], ["Si", 0.75, 0.5, 0.1742], ["Si", 0.125, 0.125, 0.1306], ["Si", 0.375, 0.375, 0.1306], ["Si", 0.125, 0.625, 0.1306], ["Si", 0.375, 0.875, 0.1306], ["Si", 0.625, 0.125, 0.1306], ["Si", 0.875, 0.375, 0.1306], ["Si", 0.625, 0.625, 0.1306], ["Si", 0.875, 0.875, 0.1306], ["Si", 0.9969, 0.0069, 0.0868], ["Si", 0.2478, 0.2487, 0.0894], ["Si", 0.0002, 0.5008, 0.0873], ["Si", 0.2522, 0.7495, 0.0853], ["Si", 0.4997, 0.9994, 0.0858], ["Si", 0.7524, 0.251, 0.0849], ["Si", 0.5032, 0.499, 0.0863], ["Si", 0.7412, 0.7617, 0.0888], ["Si", 0.133, 0.3758, 0.0452], ["Si", 0.3622, 0.119, 0.0458], ["Si", 0.1233, 0.8812, 0.0453], ["Si", 0.3849, 0.6276, 0.0413], ["Si", 0.628, 0.3744, 0.0408], ["Si", 0.8841, 0.1373, 0.039], ["Si", 0.6326, 0.8894, 0.0392], ["Si", 0.8688, 0.6353, 0.0501], ["Si", 0.0361, 0.2418, 0.9951], ["Si", 0.2225, 0.0144, 0.9972], ["Si", 0.9741, 0.7774, 0.0071], ["Si", 0.2846, 0.4718, 0.0022], ["Si", 0.4748, 0.2557, 0.0053], ["Si", 0.7852, 0.9966, 0.9929], ["Si", 0.5333, 0.7348, 0.999], ["Si", 0.7417, 0.5294, 0.003], ["O", 0.7502, 0.9567, 0.5345], ["Zr", 0.1604, 0.6227, 0.5213], ["Zr", 0.4916, 0.6619, 0.5145], ["O", 0.0649, 0.7694, 0.5412], ["Zr", 0.9285, 0.9074, 0.5321], ["Zr", 0.7416, 0.0879, 0.8813], ["O", 0.6964, 0.4511, 0.6572], ["O", 0.5945, 0.2374, 0.663], ["O", 0.2377, 0.0288, 0.5436], ["P", 0.2069, 0.1429, 0.8662], ["O", 0.3425, 0.5495, 0.5357], ["O", 0.5463, 0.2283, 0.7505], ["O", 0.878, 0.8787, 0.9882], ["O", 0.5389, 0.0496, 0.4795], ["O", 0.5002, 0.783, 0.951], ["O", 0.5668, 0.5251, 0.8913], ["O", 0.6619, 0.7553, 0.7002], ["O", 0.9504, 0.3294, 0.6408], ["O", 0.6093, 0.9577, 0.8904], ["Zr", 0.2352, 0.8465, 0.8965], ["Zr", 0.1795, 0.348, 0.7837], ["O", 0.8087, 0.272, 0.8891], ["Zr", 0.7049, 0.1493, 0.7654], ["Zr", 0.3619, 0.9346, 0.5732], ["O", 0.1277, 0.1263, 0.9832], ["O", 0.4945, 0.0738, 0.5758], ["O", 0.9518, 0.1021, 0.6635], ["O", 0.1658, 0.0096, 0.8679], ["O", 0.3873, 0.9701, 0.6389], ["O", 0.5375, 0.537, 0.4716], ["Zr", 0.5748, 0.0571, 0.6334], ["O", 0.5174, 0.4096, 0.8205], ["O", 0.8731, 0.8085, 0.8125], ["O", 0.8197, 0.4913, 0.8401], ["Zr", 0.5186, 0.9086, 0.827], ["O", 0.4872, 0.8376, 0.5402], ["Zr", 0.3086, 0.7422, 0.7569], ["O", 0.8856, 0.5904, 0.7411], ["O", 0.7181, 0.1435, 0.5944], ["O", 0.6819, 0.4787, 0.745], ["Zr", 0.8966, 0.1686, 0.6074], ["O", 0.7678, 0.0524, 0.9452], ["O", 0.4836, 0.4314, 0.684], ["O", 0.3206, 0.397, 0.7433], ["P", 0.5754, 0.8567, 0.7181], ["O", 0.7371, 0.2886, 0.8062], ["O", 0.3423, 0.9038, 0.7934], ["Zr", 0.0164, 0.7019, 0.6102], ["O", 0.5084, 0.1558, 0.9684], ["O", 0.2576, 0.7927, 0.6008], ["O", 0.19, 0.2273, 0.4748], ["O", 0.8787, 0.8688, 0.4592], ["O", 0.6358, 0.8912, 0.6197], ["O", 0.057, 0.4272, 0.7391], ["O", 0.0429, 0.9512, 0.7919], ["Zr", 0.6618, 0.3798, 0.8601], ["Zr", 0.6763, 0.808, 0.5665], ["O", 0.0068, 0.2695, 0.5652], ["Zr", 0.1971, 0.0202, 0.7701], ["O", 0.3031, 0.4501, 0.6171], ["O", 0.5343, 0.3862, 0.606], ["O", 0.6382, 0.6283, 0.9831], ["P", 0.9047, 0.9441, 0.8031], ["Zr", 0.6111, 0.7029, 0.9058], ["O", 0.2096, 0.5156, 0.9606], ["O", 0.3181, 0.1742, 0.8943], ["O", 0.8332, 0.9991, 0.7659], ["Zr", 0.7508, 0.5947, 0.6954], ["O", 0.1389, 0.1805, 0.7446], ["O", 0.5845, 0.855, 0.7667], ["O", 0.2232, 0.9146, 0.7199], ["Zr", 0.6201, 0.1391, 0.5279], ["O", 0.9876, 0.0373, 0.5701], ["Zr", 0.3975, 0.5566, 0.8448], ["O", 0.3837, 0.3661, 0.9877], ["Zr", 0.2791, 0.8281, 0.663], ["Zr", 0.2817, 0.459, 0.6792], ["O", 0.6829, 0.7445, 0.4886], ["Zr", 0.0509, 0.63, 0.7088], ["Zr", 0.8633, 0.4183, 0.774], ["O", 0.109, 0.5305, 0.6586], ["O", 0.7466, 0.2142, 0.4876], ["O", 0.0665, 0.7785, 0.8787], ["O", 0.2778, 0.718, 0.4826], ["O", 0.8637, 0.7814, 0.5814], ["O", 0.3893, 0.9414, 0.8753], ["O", 0.0877, 0.7803, 0.6639], ["O", 0.137, 0.6899, 0.7634], ["O", 0.8547, 0.2641, 0.7359], ["O", 0.3664, 0.3792, 0.4485], ["Zr", 0.0252, 0.5236, 0.9557], ["O", 0.0098, 0.3259, 0.9525], ["O", 0.0785, 0.5502, 0.5765], ["Zr", 0.5117, 0.4013, 0.7553], ["O", 0.6046, 0.9864, 0.7011], ["O", 0.4432, 0.814, 0.7066], ["O", 0.2687, 0.9427, 0.954], ["O", 0.0342, 0.7032, 0.9676], ["O", 0.837, 0.4963, 0.9654], ["O", 0.586, 0.2071, 0.8844], ["Zr", 0.9237, 0.6873, 0.8612], ["Zr", 0.0134, 0.2446, 0.6964], ["O", 0.883, 0.0198, 0.8446], ["O", 0.8952, 0.6417, 0.6588], ["O", 0.0083, 0.5271, 0.8931], ["O", 0.7919, 0.7221, 0.9005], ["O", 0.889, 0.3779, 0.4524], ["O", 0.1772, 0.3036, 0.6663], ["O", 0.6384, 0.0558, 0.8171], ["O", 0.2808, 0.6522, 0.6966], ["O", 0.1014, 0.224, 0.881], ["O", 0.0206, 0.0282, 0.486], ["P", 0.5796, 0.3733, 0.6514], ["O", 0.3171, 0.6893, 0.8798], ["Zr", 0.112, 0.3824, 0.6072], ["Zr", 0.1221, 0.1578, 0.5286], ["Zr", 0.395, 0.3841, 0.5613], ["O", 0.3933, 0.8801, 0.4455], ["O", 0.2385, 0.1726, 0.8182], ["O", 0.0039, 0.3452, 0.8139], ["O", 0.2562, 0.447, 0.8311], ["Zr", 0.4715, 0.0803, 0.912], ["O", 0.5111, 0.283, 0.5279], ["Zr", 0.9668, 0.3497, 0.8763], ["O", 0.5519, 0.7385, 0.848], ["O", 0.0616, 0.5396, 0.4776], ["O", 0.6002, 0.6361, 0.5619], ["O", 0.4123, 0.6145, 0.7844], ["O", 0.2353, 0.2902, 0.5622]]}, "structure_after_r2scan": {"lattice_angstrom": [[10.88, 0.0, 0.0], [0.0, 10.88, 0.0], [0.0, 0.0, 31.235]], "sites_fractional": [["Si", 0.9818, 0.979, 0.4347], ["Si", 0.2634, 0.2731, 0.4343], ["Si", 0.9798, 0.4768, 0.4317], ["Si", 0.2836, 0.7684, 0.4355], ["Si", 0.4815, 0.9865, 0.4352], ["Si", 0.7771, 0.2693, 0.4393], ["Si", 0.4706, 0.4786, 0.4322], ["Si", 0.7706, 0.7663, 0.4435], ["Si", 0.1237, 0.3743, 0.3896], ["Si", 0.3735, 0.1277, 0.3928], ["Si", 0.1281, 0.8707, 0.3947], ["Si", 0.3747, 0.6243, 0.3888], ["Si", 0.626, 0.3705, 0.3957], ["Si", 0.8741, 0.1245, 0.3934], ["Si", 0.6297, 0.8745, 0.3965], ["Si", 0.8681, 0.6257, 0.3947], ["Si", 0.9994, 0.2463, 0.3479], ["Si", 0.2489, 0.0003, 0.3494], ["Si", 0.9988, 0.7476, 0.3501], ["Si", 0.2472, 0.501, 0.3468], ["Si", 0.5018, 0.2494, 0.3492], ["Si", 0.7487, 0.9991, 0.3495], ["Si", 0.5058, 0.7521, 0.349], ["Si", 0.7459, 0.4993, 0.3499], ["Si", 0.125, 0.125, 0.3048], ["Si", 0.375, 0.375, 0.3048], ["Si", 0.125, 0.625, 0.3048], ["Si", 0.375, 0.875, 0.3048], ["Si", 0.625, 0.125, 0.3048], ["Si", 0.875, 0.375, 0.3048], ["Si", 0.625, 0.625, 0.3048], ["Si", 0.875, 0.875, 0.3048], ["Si", 0.0, 0.0, 0.2612], ["Si", 0.25, 0.25, 0.2612], ["Si", 0.0, 0.5, 0.2612], ["Si", 0.25, 0.75, 0.2612], ["Si", 0.5, 0.0, 0.2612], ["Si", 0.75, 0.25, 0.2612], ["Si", 0.5, 0.5, 0.2612], ["Si", 0.75, 0.75, 0.2612], ["Si", 0.125, 0.375, 0.2177], ["Si", 0.375, 0.125, 0.2177], ["Si", 0.125, 0.875, 0.2177], ["Si", 0.375, 0.625, 0.2177], ["Si", 0.625, 0.375, 0.2177], ["Si", 0.875, 0.125, 0.2177], ["Si", 0.625, 0.875, 0.2177], ["Si", 0.875, 0.625, 0.2177], ["Si", 0.0, 0.25, 0.1742], ["Si", 0.25, 0.0, 0.1742], ["Si", 0.0, 0.75, 0.1742], ["Si", 0.25, 0.5, 0.1742], ["Si", 0.5, 0.25, 0.1742], ["Si", 0.75, 0.0, 0.1742], ["Si", 0.5, 0.75, 0.1742], ["Si", 0.75, 0.5, 0.1742], ["Si", 0.125, 0.125, 0.1306], ["Si", 0.375, 0.375, 0.1306], ["Si", 0.125, 0.625, 0.1306], ["Si", 0.375, 0.875, 0.1306], ["Si", 0.625, 0.125, 0.1306], ["Si", 0.875, 0.375, 0.1306], ["Si", 0.625, 0.625, 0.1306], ["Si", 0.875, 0.875, 0.1306], ["Si", 0.998, 0.0048, 0.0858], ["Si", 0.2465, 0.2487, 0.0894], ["Si", 1.0, 0.4999, 0.0871], ["Si", 0.2519, 0.7486, 0.0853], ["Si", 0.5004, 0.9977, 0.0855], ["Si", 0.7523, 0.2492, 0.0843], ["Si", 0.503, 0.4967, 0.086], ["Si", 0.7442, 0.7584, 0.0877], ["Si", 0.1265, 0.3714, 0.0443], ["Si", 0.3624, 0.1195, 0.0464], ["Si", 0.1243, 0.8778, 0.0432], ["Si", 0.3779, 0.6203, 0.0413], ["Si", 0.6257, 0.3705, 0.0397], ["Si", 0.8794, 0.1306, 0.0374], ["Si", 0.6285, 0.8816, 0.0379], ["Si", 0.8711, 0.6313, 0.0477], ["Si", 0.0292, 0.2379, 0.9938], ["Si", 0.2238, 0.0202, 0.9978], ["Si", 0.9779, 0.7714, 0.0035], ["Si", 0.2766, 0.4657, 0.0012], ["Si", 0.47, 0.2536, 0.0036], ["Si", 0.7808, 0.9836, 0.9926], ["Si", 0.5249, 0.7248, 0.9994], ["Si", 0.7383, 0.5251, 0.0021], ["O", 0.7461, 0.953, 0.5313], ["Zr", 0.1412, 0.6053, 0.5201], ["Zr", 0.4451, 0.6443, 0.5228], ["O", 0.0518, 0.7503, 0.5424], ["Zr", 0.9169, 0.89, 0.5271], ["Zr", 0.7147, 0.0619, 0.8819], ["O", 0.6737, 0.4381, 0.6574], ["O", 0.5985, 0.2155, 0.6646], ["O", 0.2288, 0.0003, 0.5398], ["P", 0.1807, 0.1281, 0.865], ["O", 0.3109, 0.5157, 0.5371], ["O", 0.5122, 0.1762, 0.7464], ["O", 0.8796, 0.8713, 0.9849], ["O", 0.5281, 0.0455, 0.4797], ["O", 0.4801, 0.7636, 0.9511], ["O", 0.5387, 0.5046, 0.8912], ["O", 0.6479, 0.7356, 0.7023], ["O", 0.9288, 0.3049, 0.6384], ["O", 0.5726, 0.9429, 0.8916], ["Zr", 0.209, 0.8335, 0.8997], ["Zr", 0.1601, 0.3285, 0.7837], ["O", 0.7866, 0.2423, 0.8809], ["Zr", 0.6744, 0.1104, 0.7626], ["Zr", 0.369, 0.9235, 0.5659], ["O", 0.1263, 0.1268, 0.9814], ["O", 0.4819, 0.0733, 0.5735], ["O", 0.9327, 0.0778, 0.6615], ["O", 0.1322, 0.0007, 0.8745], ["O", 0.3728, 0.9559, 0.6337], ["O", 0.5152, 0.5601, 0.4729], ["Zr", 0.563, 0.0382, 0.6302], ["O", 0.4789, 0.3947, 0.8204], ["O", 0.8604, 0.7793, 0.8074], ["O", 0.7838, 0.4548, 0.8407], ["Zr", 0.4853, 0.8891, 0.8268], ["O", 0.4896, 0.8264, 0.5287], ["Zr", 0.2809, 0.7316, 0.7509], ["O", 0.8708, 0.5376, 0.7395], ["O", 0.7065, 0.1302, 0.5913], ["O", 0.6498, 0.4629, 0.7448], ["Zr", 0.8857, 0.1434, 0.6031], ["O", 0.7521, 0.0346, 0.9444], ["O", 0.4637, 0.3934, 0.686], ["O", 0.3128, 0.3601, 0.7465], ["P", 0.5553, 0.8352, 0.7165], ["O", 0.6735, 0.2709, 0.7994], ["O", 0.315, 0.8918, 0.7896], ["Zr", 0.9872, 0.6714, 0.6073], ["O", 0.4956, 0.1541, 0.9655], ["O", 0.3147, 0.7552, 0.591], ["O", 0.1937, 0.221, 0.4765], ["O", 0.8883, 0.8662, 0.4531], ["O", 0.6154, 0.879, 0.6103], ["O", 0.0911, 0.4263, 0.7313], ["O", 0.0199, 0.9388, 0.7902], ["Zr", 0.62, 0.3513, 0.8609], ["Zr", 0.6685, 0.7871, 0.557], ["O", 0.9951, 0.249, 0.5627], ["Zr", 0.1736, 0.0002, 0.763], ["O", 0.2844, 0.4241, 0.6201], ["O", 0.5173, 0.3553, 0.6081], ["O", 0.6326, 0.6225, 0.9818], ["P", 0.883, 0.9182, 0.8007], ["Zr", 0.588, 0.6807, 0.9065], ["O", 0.1998, 0.5055, 0.9591], ["O", 0.2955, 0.1633, 0.8907], ["O", 0.8081, 0.9688, 0.7633], ["Zr", 0.7323, 0.5737, 0.6966], ["O", 0.1113, 0.1646, 0.7422], ["O", 0.552, 0.84, 0.7651], ["O", 0.206, 0.8941, 0.7134], ["Zr", 0.6155, 0.1364, 0.5258], ["O", 0.9807, 0.0165, 0.5669], ["Zr", 0.3642, 0.5445, 0.845], ["O", 0.3787, 0.3634, 0.9858], ["Zr", 0.2782, 0.8008, 0.652], ["Zr", 0.2562, 0.429, 0.6827], ["O", 0.7403, 0.7325, 0.4927], ["Zr", 0.0336, 0.5957, 0.7085], ["Zr", 0.8112, 0.3905, 0.7768], ["O", 0.0823, 0.5122, 0.6529], ["O", 0.7374, 0.2115, 0.4848], ["O", 0.0428, 0.7744, 0.8772], ["O", 0.2677, 0.7065, 0.4838], ["O", 0.8459, 0.765, 0.5788], ["O", 0.354, 0.9228, 0.8727], ["O", 0.0969, 0.7714, 0.6416], ["O", 0.1068, 0.6892, 0.758], ["O", 0.8314, 0.2391, 0.7374], ["O", 0.3637, 0.3804, 0.4481], ["Zr", 0.0169, 0.5168, 0.9532], ["O", 0.9967, 0.3184, 0.9504], ["O", 0.0545, 0.5226, 0.5717], ["Zr", 0.4974, 0.3518, 0.7569], ["O", 0.5906, 0.9625, 0.6986], ["O", 0.4279, 0.7894, 0.7009], ["O", 0.2818, 0.9586, 0.9533], ["O", 0.0396, 0.7015, 0.9625], ["O", 0.8286, 0.4926, 0.9627], ["O", 0.559, 0.1852, 0.8833], ["Zr", 0.9059, 0.6775, 0.8612], ["Zr", 0.9855, 0.2192, 0.6941], ["O", 0.8509, 0.9858, 0.8429], ["O", 0.8811, 0.6369, 0.6645], ["O", 0.9849, 0.5167, 0.89], ["O", 0.7665, 0.7113, 0.8975], ["O", 0.8826, 0.3736, 0.4494], ["O", 0.1516, 0.2774, 0.6649], ["O", 0.6146, 0.0303, 0.8165], ["O", 0.256, 0.6258, 0.6942], ["O", 0.0789, 0.2212, 0.8745], ["O", 0.0159, 0.0234, 0.4838], ["P", 0.5642, 0.3477, 0.6533], ["O", 0.2836, 0.6766, 0.8815], ["Zr", 0.095, 0.3617, 0.6064], ["Zr", 0.1172, 0.1374, 0.5275], ["Zr", 0.3779, 0.355, 0.5637], ["O", 0.3788, 0.88, 0.4456], ["O", 0.2116, 0.1447, 0.8161], ["O", 0.9765, 0.3428, 0.8082], ["O", 0.2245, 0.4326, 0.8307], ["Zr", 0.435, 0.0577, 0.9153], ["O", 0.5027, 0.2801, 0.5264], ["Zr", 0.9381, 0.3394, 0.8728], ["O", 0.5223, 0.7229, 0.8493], ["O", 0.0495, 0.5366, 0.4731], ["O", 0.5801, 0.6236, 0.5621], ["O", 0.3701, 0.6155, 0.7878], ["O", 0.2249, 0.2563, 0.5665]]}, "definitions": "The barrier for holes is the channel's valence edge less the insulator's, and that for electrons is the insulator's conduction edge less the channel's. By our own rule, the glass's valence edge passes over one filled level for every 20 anions, which in oxides usually puts it 0.2 to 0.7 eV under the highest, and with nitrogen can put it further. Its conduction edge passes over up to as many empty levels that are spread over fewer than ten atoms.", "run_times": ["r²SCAN and HSE06 on the channel's crystal in our DFT code (8 atoms): 26 s on 16 vCPUs (Intel Xeon).", "melt, quench and vibrations of the glass with PET-MAD, 6 runs (107 atoms): 3,050 to 3,135 s each on 4 vCPUs (AMD EPYC).", "r²SCAN relaxation of the glass in our DFT code, 6 runs (107 atoms): 244 to 1,217 s each on 16 vCPUs (AMD EPYC, Intel Xeon).", "levels of the glass in our DFT code, once with HSE06 and twice with dielectric-dependent PBE0, 6 runs (107 atoms): 232 to 484 s each on 16 vCPUs (AMD EPYC, Intel Xeon).", "melt and quench of the insulator on the channel with PET-MAD, 10 runs (217 atoms): 578 to 1,418 s each on 16 vCPUs (AMD EPYC, Intel Xeon).", "r²SCAN relaxation of the stack in our DFT code, 10 runs (217 atoms): 130 to 360 s each on 16 vCPUs (AMD EPYC, Intel Xeon)."]}